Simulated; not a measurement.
{"material": "amorphous TiO₂", "defect": "Sn in place of Ti", "method": "These results are calculated by density functional theory, in the hybrid HSE06 unless a key names another functional. The film is modelled by 6 periodic cells, with no surface, which were chosen from 8 for a low energy and a wide gap. First the learned potential PET-MAD-S 1.6 quenched them from the melt at about 50 K/ps, with springs to keep hot anions from pairing. r²SCAN then aged each by keeping whichever of over 100 local disturbances lowered it, and r²SCAN+rVV10 relaxed it to zero stress. Plain r²SCAN then relaxed its atoms once more. Each site is a random Ti atom of a cell. The film only relaxes about the defect, and isn't melted or annealed with it, so an impurity that was there during growth may be bonded otherwise. Our plane-wave PAW DFT code relaxed each charge at fixed volume and spin, first in r²SCAN (500 eV) from distorted starts and from the neighbouring charges' structures, and then in HSE06 (450 eV) from the best of those, at Γ. Spin–orbit coupling and zero-point motion are left out. Charged cells have Kumagai and Oba's correction, and vertical levels that of Gake et al., both in our own code, with the film's dielectric constants from perturbation theory in r²SCAN, at Γ in one to three of its cells.", "known_error": "In our tests, mostly on vacancies, H and main-group guests in oxides and nitrides, a site's thermodynamic level in HSE06 moved by 0.05 eV in VASP at the same structures (root mean square), by 0.2 in a cell four times as large, and by 0.2 with 60% more starts, which moved a mean of six sites by 0.1. Most hardly moved, and a few by 1 eV or more. Those starts moved HSE06's vertical levels by 0.4 eV, and formation energies in both HSE06 and r²SCAN by 0.2, apart from two sites in Si₃N₄. Where we compared them, HSE06's gaps of such cells lay from about 1.5 eV under measured ones (SiO₂ and AlN) to about 1 over (Nb₂O₅), so whether a level near an edge is in a real film's gap isn't settled.", "check_against_measurements": "In HSE06, eleven vertical levels in amorphous oxides were 0.9 eV from measured absorption, photoemission and detrapping energies (root mean square), which misses our bar of 0.6, though an absorption also has the attraction that these leave out. The error in a change was 1.2 eV, against 2.1 for predicting none. HSE06's thermodynamic levels in two silicate glasses failed against redox potentials in melts: under 80% of pairs were in order, and changes were worse than predicting none. A melt compensates each charge and these cells don't, and the errors follow the defect's charge, by about 1 eV for each unit.", "definitions": "A level is the Fermi level at which two relaxed charges are equal in energy, whatever barrier lies between them. A vertical level keeps the atoms of its first charge, and has no attraction between electron and hole. Each method's edges are its own highest filled and lowest empty levels of the same cell with nothing added. They can be tail states, and they and the film's own traps can lie on the miscoordinated atoms that a fast quench leaves. U is the level at which a charge gains an electron less that at which it loses one. It is given only at sites where every carrier is on or beside the defect, and the spin on the Sn changes in both steps with no bond between anions made or broken, so its mean needn't be the difference of the mean levels. A carrier counts as spread if under about half of it lies in a sphere of 15 atoms' volume. So small a cell can't hold a shallow, hydrogen-like state. A state with no unpaired electron is spin-restricted. Each method has its own state of each charge, which is the lowest that it found, except that one with a spread carrier has to be 0.7 eV lower to count, and one with a carrier trapped elsewhere 0.5 eV. Charges that weren't tried can be lower, as the film itself can trap further carriers. A bond is any contact within 0.45 Å of the covalent radii's sum that no third atom bridges at over 80°. Formation energies have the Fermi level at the method's own valence edge, and exchange atoms with grey Sn and ω-Ti. They leave out what the glass itself gained, where undoing the defect shows a gain. If the Sn held all the change, its formal valence would be the charge plus 4. An atom's spin or share is that in its Voronoi cell.", "charges_tried": ["+1", "0", "−1", "−2"], "site": "1 of 6", "place_angstrom": [6.84, 0.49, 10.09], "bonds_of_the_Ti_that_was_there_in_r2scan": "O at 1.78, O at 1.79, O at 1.92, O at 2.00, O at 2.01 Å", "the_host_cells_atoms_by_number_of_bonds_in_r2scan": {"O": {"2": 14, "3": 55, "4": 3}, "Ti": {"4": 1, "5": 11, "6": 22, "7": 2}}, "structure_before_relaxing_made_from_the_r2scan_host": {"lattice_angstrom": [[10.664, 0.099, 0.021], [0.099, 10.546, 0.112], [0.021, 0.118, 11.075]], "positions_angstrom": {"O1": [8.8, 3.4, 10.56], "O2": [9.72, 7.33, 10.16], "O3": [4.75, 6.49, 8.78], "O4": [3.1, 1.81, 10.62], "O5": [5.94, 9.86, 2.09], "O6": [5.13, 2.06, 8.07], "O7": [6.82, 10.5, 8.27], "O8": [3.29, 4.92, 2.75], "O9": [7.16, 10.32, 5.16], "O10": [10.29, 5.09, 1.02], "O11": [1.79, 2.48, 8.04], "O12": [2.86, 7.14, 7.31], "O13": [4.77, 0.85, 5.67], "O14": [10.26, 10.37, 5.11], "O15": [7.7, 7.9, 4.35], "O16": [4.46, 7.49, 2.28], "O17": [3.17, 9.18, 0.49], "O18": [6.52, 1.99, 11.0], "O19": [8.03, 10.03, 11.21], "O20": [10.56, 7.24, 7.83], "O21": [1.97, 7.42, 9.89], "O22": [2.68, 9.36, 2.98], "O23": [3.44, 0.05, 8.22], "O24": [3.84, 6.53, 4.94], "O25": [1.55, 10.35, 9.68], "O26": [4.18, 1.03, 3.21], "O27": [5.15, 9.0, 4.48], "O28": [8.65, 10.0, 3.05], "O29": [1.54, 6.83, 1.8], "O30": [9.84, 3.79, 7.91], "O31": [1.67, 1.27, 3.7], "O32": [7.6, 3.96, 4.65], "O33": [9.68, 2.14, 3.57], "O34": [9.09, 7.87, 1.73], "O35": [2.23, 4.7, 11.14], "O36": [9.08, 6.11, 3.54], "O37": [8.79, 5.57, 6.03], "O38": [9.51, 9.46, 8.94], "O39": [1.17, 9.17, 7.6], "O40": [0.3, 9.16, 2.86], "O41": [4.83, 3.27, 4.34], "O42": [8.1, 3.45, 1.87], "O43": [4.47, 4.78, 6.66], "O44": [0.3, 9.07, 0.34], "O45": [8.47, 1.62, 6.17], "O46": [6.2, 7.94, 11.08], "O47": [2.41, 3.32, 5.16], "O48": [3.74, 4.14, 9.2], "O49": [6.92, 1.63, 3.42], "O50": [5.19, 10.28, 10.47], "O51": [0.47, 2.68, 10.43], "O52": [5.61, 3.86, 1.54], "O53": [7.49, 5.64, 0.33], "O54": [6.21, 4.44, 9.73], "O55": [10.56, 7.53, 4.98], "O56": [2.18, 8.62, 5.2], "O57": [6.32, 6.72, 5.97], "O58": [9.71, 1.13, 1.04], "O59": [5.24, 8.75, 7.02], "O60": [1.5, 4.92, 8.7], "O61": [6.12, 5.5, 3.34], "O62": [4.41, 6.05, 11.19], "O63": [0.78, 4.79, 3.56], "O64": [0.85, 3.05, 1.94], "O65": [8.29, 8.88, 6.92], "O66": [8.31, 1.38, 9.09], "O67": [10.45, 3.67, 5.52], "O68": [1.2, 5.61, 6.14], "O69": [10.38, 1.09, 7.86], "O70": [7.39, 6.85, 8.74], "O71": [2.15, 0.57, 5.9], "O72": [7.06, 3.81, 7.34], "Ti73": [9.82, 2.92, 1.1], "Ti74": [3.1, 5.91, 9.79], "Ti75": [6.64, 3.42, 3.13], "Ti76": [5.33, 3.8, 8.12], "Ti77": [3.32, 10.65, 10.24], "Ti78": [4.73, 5.55, 1.94], "Ti79": [8.93, 7.76, 8.34], "Ti80": [7.44, 5.97, 4.61], "Ti81": [0.98, 4.05, 7.27], "Ti82": [3.41, 1.68, 4.71], "Ti83": [3.72, 8.1, 3.95], "Ti84": [9.38, 8.11, 3.58], "Ti85": [5.81, 10.7, 3.7], "Ti86": [1.64, 8.59, 1.57], "Ti87": [0.62, 2.85, 3.87], "Ti88": [0.65, 8.61, 9.5], "Ti89": [4.6, 6.89, 6.95], "Ti90": [1.29, 10.05, 4.34], "Ti91": [9.83, 2.5, 9.2], "Ti92": [6.24, 6.41, 10.04], "Ti93": [1.54, 0.41, 7.6], "Ti94": [1.39, 4.95, 1.73], "Ti95": [1.28, 7.54, 6.52], "Ti96": [9.12, 6.42, 0.58], "Ti97": [3.77, 4.58, 4.9], "Ti98": [5.05, 0.29, 7.38], "Ti99": [10.35, 5.62, 4.93], "Ti100": [9.4, 9.91, 1.3], "Ti101": [5.06, 8.83, 0.93], "Ti102": [8.68, 0.77, 4.37], "Ti103": [2.23, 3.2, 9.84], "Ti104": [8.46, 3.6, 6.33], "Ti105": [6.75, 8.65, 5.86], "Ti106": [7.0, 3.58, 0.18], "Ti107": [8.76, 10.77, 7.73], "Sn108": [6.84, 0.49, 10.09]}}, "gap_in_hse06_ev": 4.27, "gap_in_r2scan_ev": 3.01, "levels": [{"charges": "+1/0", "above_valence_edge_in_hse06_ev": 1.16, "below_conduction_edge_in_hse06_ev": 3.11, "above_valence_edge_in_r2scan_ev": 0.03, "notes_on_hse06": ["Here a carrier lies mainly on the film's atoms beyond the defect's first neighbours at charge +1, in a trap that the film has anyway or that the defect made."]}, {"charges": "0/−1", "above_valence_edge_in_hse06_ev": 3.53, "below_conduction_edge_in_hse06_ev": 0.74, "above_valence_edge_in_r2scan_ev": 2.9, "notes_on_hse06": ["Here a carrier lies mainly on the film's atoms beyond the defect's first neighbours at charge −1, in a trap that the film has anyway or that the defect made."]}, {"charges": "−1/−2", "above_valence_edge_in_hse06_ev": 3.55, "below_conduction_edge_in_hse06_ev": 0.72, "above_valence_edge_in_r2scan_ev": 3.35, "notes_on_hse06": ["Here a carrier lies mainly on the film's atoms beyond the defect's first neighbours at charge −1 and −2, in a trap that the film has anyway or that the defect made."]}], "states_in_hse06": [{"charge": "+1", "unpaired_electrons": 1, "carriers": "some trapped elsewhere in the film", "lowest_of_the_charges_tried_at_fermi_levels": "below 1.16 eV", "formation_energy_in_r2scan_ev": 5.06, "correction_included_in_hse06_ev": 0.11, "bonds_of_the_added_Sn": "O at 1.92, O at 1.94, O at 2.00, O at 2.02, O at 2.06 Å", "atoms_with_most_spin": [{"atom": "O60", "spin": 0.64, "from_the_added_atom_angstrom": 6.8, "bonds": "Ti at 2.06, Ti at 2.10, Ti at 2.13 Å"}, {"atom": "O48", "spin": 0.38, "from_the_added_atom_angstrom": 4.9, "bonds": "Ti at 1.93, Ti at 1.99, Ti at 2.05 Å"}], "other_minima": [{"uncorrected_energy_over_this_in_hse06_ev": 0.55, "unpaired_electrons": 1, "carriers": "on or beside the defect"}], "unpaired_electrons_tried_in_either_method": [1], "starts": {"HSE06": 4, "r²SCAN": 10}, "largest_force_ev_per_angstrom": 0.026, "relaxed_positions_of_atoms_that_moved_over_0.15_angstrom": {"O30": [9.96, 3.78, 7.82], "O47": [2.46, 3.37, 5.48], "O60": [1.78, 4.87, 8.62], "Ti81": [1.09, 3.85, 6.97], "Ti87": [0.53, 2.78, 3.74]}}, {"charge": "0", "unpaired_electrons": 0, "lowest_of_the_charges_tried_at_fermi_levels": "above 1.16 eV and below 3.53 eV", "formation_energy_in_r2scan_ev": 5.09, "bonds_of_the_added_Sn": "O at 1.92, O at 2.00, O at 2.01, O at 2.02, O at 2.06, O at 2.32 Å", "unpaired_electrons_tried_in_either_method": [0], "starts": {"HSE06": 4, "r²SCAN": 11}, "largest_force_ev_per_angstrom": 0.01, "relaxed_positions_of_atoms_that_moved_over_0.15_angstrom": {"O6": [5.39, 1.96, 8.62], "O13": [4.67, 1.28, 6.09], "O18": [6.5, 2.11, 11.28], "O23": [3.38, 0.21, 8.29], "O26": [4.23, 0.91, 3.48], "O41": [4.95, 3.37, 4.23], "O47": [2.45, 3.26, 5.02], "O52": [5.69, 3.99, 1.57], "O59": [5.23, 9.03, 6.99], "Ti76": [5.38, 3.67, 8.28], "Ti82": [3.31, 1.58, 4.87], "Ti85": [5.91, 10.66, 3.58], "Ti89": [4.56, 6.52, 6.83], "Ti97": [3.78, 4.53, 4.7], "Sn108": [6.73, 0.68, 10.04]}}, {"charge": "−1", "unpaired_electrons": 1, "carriers": "some trapped elsewhere in the film", "lowest_of_the_charges_tried_at_fermi_levels": "above 3.53 eV and below 3.55 eV", "formation_energy_in_r2scan_ev": 7.99, "correction_included_in_hse06_ev": -0.04, "bonds_of_the_added_Sn": "O at 1.93, O at 1.95, O at 2.01, O at 2.02, O at 2.02 Å", "atoms_with_most_spin": [{"atom": "Ti107", "spin": 0.88, "from_the_added_atom_angstrom": 3.2, "bonds": "O at 1.97, O at 2.06, O at 2.07, O at 2.10, O at 2.11, O at 2.19 Å"}], "unpaired_electrons_tried_in_either_method": [1], "starts": {"HSE06": 4, "r²SCAN": 13}, "largest_force_ev_per_angstrom": 0.026, "relaxed_positions_of_atoms_that_moved_over_0.15_angstrom": {"O45": [8.48, 1.74, 6.02], "Ti107": [8.85, 10.71, 7.52]}}, {"charge": "−2", "unpaired_electrons": 2, "carriers": "some trapped elsewhere in the film", "lowest_of_the_charges_tried_at_fermi_levels": "above 3.55 eV", "formation_energy_in_r2scan_ev": 11.34, "correction_included_in_hse06_ev": -0.08, "bonds_of_the_added_Sn": "O at 1.93, O at 2.00, O at 2.01, O at 2.02, O at 2.03, O at 2.34 Å", "atoms_with_most_spin": [{"atom": "Ti107", "spin": 0.87, "from_the_added_atom_angstrom": 3.2, "bonds": "O at 1.98, O at 2.07, O at 2.07, O at 2.11, O at 2.11, O at 2.12 Å"}, {"atom": "Ti89", "spin": 0.83, "from_the_added_atom_angstrom": 6.0, "bonds": "O at 1.94, O at 1.96, O at 1.99, O at 2.11, O at 2.14, O at 2.23 Å"}], "other_minima": [{"uncorrected_energy_over_this_in_hse06_ev": 0.73, "unpaired_electrons": 0, "carriers": "on or beside the defect"}, {"uncorrected_energy_over_this_in_hse06_ev": 0.86, "unpaired_electrons": 0, "carriers": "on or beside the defect"}], "unpaired_electrons_tried_in_either_method": [0, 2], "starts": {"HSE06": 4, "r²SCAN": 18}, "largest_force_ev_per_angstrom": 0.027, "relaxed_positions_of_atoms_that_moved_over_0.15_angstrom": {"O6": [5.39, 1.92, 8.53], "O8": [3.26, 4.91, 2.6], "O12": [2.81, 6.86, 7.57], "O13": [4.67, 1.12, 6.01], "O18": [6.49, 2.1, 11.2], "O22": [2.64, 9.29, 3.11], "O26": [4.2, 0.95, 3.44], "O31": [1.58, 1.14, 3.79], "O39": [1.24, 9.07, 7.73], "O41": [5.0, 3.46, 4.22], "O43": [4.49, 4.61, 6.67], "O45": [8.49, 1.73, 6.04], "O47": [2.48, 3.19, 5.05], "O56": [2.2, 8.48, 5.32], "O61": [6.24, 5.64, 3.25], "O71": [2.14, 0.38, 5.95], "Ti74": [3.06, 6.01, 9.53], "Ti76": [5.38, 3.66, 8.25], "Ti82": [3.26, 1.5, 4.88], "Ti89": [4.64, 6.7, 6.86], "Ti90": [1.23, 9.92, 4.46], "Ti93": [1.5, 0.3, 7.71], "Ti95": [1.35, 7.4, 6.65], "Ti98": [5.03, 0.11, 7.44], "Ti107": [8.83, 10.69, 7.54], "Sn108": [6.75, 0.67, 9.95]}}]}